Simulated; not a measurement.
{"fragment": "CH3CCCCH3", "formula": "C5H6", "face": "Mo(110)", "about": "Part of a network of reactions for the thermal atomic layer deposition of Mo on itself. The slab was cut from the crystal at rev-vdW-DF2's lattice (a = 3.149 Å), and is 6.7 Å thick, with its lowest 50% of atoms held. In rev-vdW-DF2's tests of this slab with Cl, CO and an adatom, a finer k-mesh than the energies' moved an energy of adsorption by up to 0.03 eV (1.5%), a wider cell (where the site was the same) by 0.02 eV (0.8%), and more held layers by 0.02 eV (0.9%), where the percentages are of those energies' mean size. ", "method": "Plane-wave PAW DFT. rev-vdW-DF2 made the structures and vibrations, from starts that learned potentials proposed, and r²SCAN+rVV10, optB88-vdW and RPBE are single points on those structures. optB88-vdW is close kin to rev-vdW-DF2, so their agreement shows little, and RPBE has no dispersion, so it binds large fragments too weakly. A star marks what is adsorbed. Each fragment is alone in its cell on a clean face, where a film that grows is crowded and rough. Energies are electronic, with no zero-point energy unless they say so. The slab is Mo64, with its lowest 32 atoms held, in a cell of 1.12 nm² by 22.5 Å, with a dipole correction. Its k-mesh is 2×2 shifted for structures and 3×3 for energies, which are extrapolated from a Gaussian smearing of 0.2 eV. Each energy had a search for lower electronic states. rev-vdW-DF2's also tested for a magnet, and the other methods have spin only where it found one. Free molecules and solids were relaxed in rev-vdW-DF2 too, in cells and meshes of their own, and each method has one cutoff for them and the slab. Atoms count as bonded within 1.22 times the sum of their covalent radii plus 0.1 Å, and hollows of different stacking aren't told apart. Wavenumbers are with the slab held still, so by the reduced mass the stretch of a bond to one of its atoms is too low, by up to about half where that atom is much the lighter.", "search": "The learned potential PET-MAD relaxed 112 starts, which were made by docking it at random sites. It then tried 96 changes to the lowest. Another learned potential relaxed 144 more starts. DFT relaxed 2 of the proposed structures.", "known_errors": ["Against 9 binding energies of H, O and small molecules on Ru, Rh and Ir, derived from measurements, the mean absolute error was 0.33 eV (29% of the mean size) in rev-vdW-DF2, 0.49 (43%) in r²SCAN+rVV10, 0.33 (29%) in optB88-vdW and 0.29 (25%) in RPBE. In rev-vdW-DF2, all of them were too strong. RPBE's error is mostly that of NH₃ and two alkanes, which it binds too weakly or not at all. In rev-vdW-DF2, 7 differences between them of over 0.2 eV (0.61 on average) were 25% off, and 100% had the right sign. So rev-vdW-DF2 missed our pass mark (0.2 eV and 25%, with differences under 50% off and 85% right in sign). Trends between faces are barely tested. No measured case had a halogen, a precursor or a large ligand, or was on Mo or a compound.", "A random 75 early fragments were searched again, about three times as hard and from another seed. In rev-vdW-DF2 that found a state over 0.1 eV lower (3% of a mean formation energy) in 6 of them, by at most 0.8 eV. The larger ones among them had had about 50 to 65 starts on PET-MAD, where later ones have 112."], "first_starts_that_became_something_else_on_PET-MAD": {"CH3CCCC* + 3 H*": 1}, "formation_energy_eV": {"reaction": "5 CH4(g) → CH3CCCCH3* + 7 H2(g)", "rev-vdW-DF2": 2.92, "r²SCAN+rVV10": 3.33, "optB88-vdW": 3.04, "RPBE": 4.63, "range": "1.71 eV, 49% of their mean size (0.41 eV without RPBE)", "signs": "agree"}, "in_rev-vdW-DF2": {"bonded": "C to 3 Mo (×3)", "bonds_to_the_slab_Å": {"C5–Mo(s)": [2.21, 2.26, 2.32], "C6–Mo(s)": [2.12, 2.15, 2.26], "C7–Mo(s)": [2.2, 2.27, 2.33]}, "own_bonds_Å": {"C1–C5": 1.51, "C5–C6": 1.46, "C6–C7": 1.45, "C7–C8": 1.51}, "bader_charge_e": -1.57, "bader_charges_e": {"C1": 0.03, "C5": -0.56, "C6": -0.61, "C7": -0.53, "C8": 0.03}, "work_function_eV": {"clean": 4.84, "with_it": 4.29}, "d_band_centre_of_the_bonded_atoms_when_clean_eV": -0.21, "largest_move_of_a_slab_atom_Å": 0.17, "wavenumbers_cm-1": "109 120 135 148 172 211 245 302 332 359 407 509 657 707 919 962 969 1009 1042 1107 1233 1335 1346 1399 1410 1414 1417 2878 2911 2943 2971 2978 2984", "poses_and_their_eV_above_it_on_the_structures_mesh": [["C to 3 Mo (×3)", 0.0], ["C to 3 Mo (×3)", 0.37]], "structure_Å": "C1 0.00 0.00 2.90; H2 0.91 0.21 3.49; H3 -0.05 -1.10 2.78; H4 -0.89 0.31 3.48; C5 0.06 0.71 1.56; C6 0.04 2.16 1.40; C7 -1.00 3.15 1.61; C8 -1.57 3.44 2.98; H9 -0.80 3.92 3.61; H10 -2.43 4.12 2.93; H11 -1.91 2.51 3.48; Mo(s) -1.46 1.46 0.06; Mo(s) -0.34 -1.04 0.09; Mo(s) 1.53 1.39 0.06; Mo(s) 0.49 3.96 0.10; Mo(s) -2.26 4.09 0.06"}, "run_times": ["a search for a fragment's poses with the learned potential PET-MAD (75 atoms): 247 s on 16 vCPUs (AMD EPYC).", "relaxations with a learned potential, and not DFT (75 atoms): 18 s on one shared H100.", "rev-vdW-DF2 relaxation of a slab, 3 runs (64 to 75 atoms): 29 to 110 s each on 16 vCPUs (AMD EPYC).", "rev-vdW-DF2 single point on a slab, with a search for lower electronic states, 3 runs (64 to 75 atoms): 19 to 290 s each on 16 vCPUs (AMD EPYC).", "r²SCAN+rVV10 single point on a slab, with a search for lower electronic states, 2 runs (64 to 75 atoms): 120 to 123 s each on 16 vCPUs (AMD EPYC).", "optB88-vdW single point on a slab, with a search for lower electronic states, 2 runs (64 to 75 atoms): 37 to 51 s each on 16 vCPUs (AMD EPYC).", "RPBE single point on a slab, with a search for lower electronic states, 2 runs (64 to 75 atoms): 32 to 58 s each on 16 vCPUs (AMD EPYC, Intel Xeon).", "rev-vdW-DF2 force constants of an adsorbate by finite differences in the DFT code, 2 runs (75 atoms): 398 to 399 s each on 16 vCPUs (AMD EPYC)."]}